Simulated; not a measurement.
{"formula": "Yb(SeO3)F", "space_group": "P-1", "property": "refractive index and optical absorption", "method": {"name": "r²SCAN by independent particles, moved to HSE06's gap, without excitons, local fields, phonons or spin–orbit coupling", "program": "dft", "known_error": "We have no test on compounds of ytterbium, and in our tests on 54 other crystals with direct gaps over 1.2 eV, it missed the refractive index measured below the gap by 3% on average."}, "notes": ["Spin–orbit coupling, which is left out, splits a partly filled f shell, and may change the gap and this spectrum markedly.", "The onsets share the error of HSE06's gap. We have no test on such magnets, and in our tests on 44 magnetic insulators of 3d metals HSE06 missed the measured gap by 0.7 eV on average.", "Coordinates of k are in the reciprocal axes of the conventional cell.", "The remaining notes are on the crystal's structure and ground state.", "r²SCAN binds trivalent Yb too weakly, by about 0.6 eV for each Yb atom beyond its usual error, and divalent YbCl₂ by 0.4, in our tests against measurement. It also puts Yb's filled 4f levels too high, which narrows the gap of a compound of divalent Yb or closes it.", "Beside the open 4f shell of trivalent Ce, Eu or Yb, the gap in r²SCAN usually opens at the 4f levels, and was 4 to 8 times too narrow in our tests on five oxides.", "r²SCAN can choose the wrong magnetic order, or give one to a crystal that really has none."], "caution": "Some of these results are doubtful; see the notes after them.", "values": {"refractive_index_at_long_wavelengths": 1.67, "electronic_permittivity": 2.8, "refractive_index_at_589_nm": 1.69, "refractive_index_at_589_nm_by_polarisation": {"nearly perpendicular to the bc plane": 1.6, "at 9° from c": 1.7, "at 7° from b": 1.77}, "birefringence_at_long_wavelengths": 0.16, "birefringence_at_589_nm": 0.171, "abbe_number": 52, "onset_of_direct_absorption_at_1_per_μm_eV": 4.27, "onset_above_band_gap_eV": 0.12, "onset_of_direct_absorption_at_10_per_μm_eV": 5.09, "direct_absorption_at_589_nm_per_μm": 0, "efficiency_of_an_ideal_solar_cell_0.5_μm_thick_by_direct_absorption_percent": 0.0}, "structure": {"cell": {"a": 4.289, "b": 6.454, "c": 6.833, "alpha": 92.85, "beta": 95.56, "gamma": 96.31}, "sites": [["Yb", "2i", 0.0383, 0.1354, 0.2581], ["Se", "2i", 0.1811, 0.3562, 0.7829], ["O", "2i", 0.0112, 0.8176, 0.0723], ["O", "2i", 0.0908, 0.4848, 0.2768], ["O", "2i", 0.1333, 0.1735, 0.5871], ["F", "2i", 0.4611, 0.8384, 0.7622]], "relaxed_in": "r²SCAN", "starting_structure": "a guess, made by putting other elements into another crystal's structure, and relaxing or resizing it with learned potentials"}, "ground_state": {"method": "r²SCAN", "program": "dft", "energy_above_hull_meV_per_atom": 0, "magnetic_order": "antiferromagnetic", "kind_of_order_is_decided_in_this_method": false}, "notes_on_the_results": {"notes": ["The shift to HSE06's gap, of 3.43 eV, is probably set by d or f levels. It would then be false for the other transitions, and this spectrum far from the real one.", "Every transition is moved up by 3.43 eV, which makes the least direct gap 4.19 eV, as in HSE06. The band gap in HSE06 is 4.15 eV, and without phonons nothing is absorbed between the two.", "The transition across r²SCAN's least direct gap, at a point near k = (−0.5, 0.11, 0.38), is forbidden or nearly so: its Kane energy 2|p|²/m is under 0.01 eV. No transition at that point up to 3.0 eV higher has a mean Kane energy of 1 eV.", "Some polarisation reaches 1 per μm at 4.22 eV, and at 4.43 eV all of them do, a spread of 0.21 eV. The first polarisation lies at 46° from c and the last at 4° from a, 84° apart.", "Up to 11 eV, the mean ε₂, smoothed by 0.1 eV, has peaks of 0.50 at 4.6 eV, 0.67 at 5.2 eV and 3.1 at 10.1 eV.", "The mean indices, the absorption, its onsets and the efficiency are from n and k averaged over the three principal polarisations, whose permittivities are the eigenvalues of the complex tensor. The electronic permittivity is the mean of those eigenvalues in the static limit, and so needn't be the mean index squared.", "The shift exceeds the gap that it corrects, so the strength of the absorption near the edge is uncertain. Where that absorption is strong, the index is uncertain too, even at long wavelengths. A first run for the transitions at the least direct gap, which isn't listed, settled in another electronic state. It was repeated from the ground state's saved density, and its time includes finding that density again. That density is from an SCF without the optical output, with a smearing of 0.05 eV, starting moments of up to 0.95 μB (the ground state's reach 0.95) and the setting mixing: {negative_modes: turned}. The listed iterations are the optical run's alone. In a magnet one shift for all transitions is crude, and those within an ion's own shell, which colour many such crystals, are missing. Local fields, which are strong in a molecule or a molecular ion, would lower the index most along its bonds, and can halve the birefringence. r²SCAN misplaces the f levels of Yb, so the transitions from or to them are unreliable.", "The remaining notes are on the crystal's structure and ground state.", "The crystal's relaxation began in space group P2_1/m with 12 atoms in the primitive cell, and didn't keep that symmetry.", "The magnetic order is undecided, since the lowest states are too close to rank with confidence.", "The gap depends on the order: in r²SCAN and on the same k-points, another state, with a net moment of 1.0 μB per formula unit, has a gap that is 0.06 eV narrower."]}, "run_times": {"this_property": ["HSE06 single point with band energies (12 atoms, 40 k-points, bands at 5 k-points, spin-polarised): 8.4 min on 16 vCPUs (Intel Xeon).", "r²SCAN single point with independent-particle optics, 2 runs (12 atoms, 216 k-points, spin-polarised): 11 min (1 k-point for the optics, 27 empty bands) and 17 min (50 empty bands, k·p interpolation between the k-points) on 16 vCPUs (Intel Xeon).", "Together these used 9.7 vCPU-hours."]}}